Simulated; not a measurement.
{"formula": "BaTm2ZnO5", "space_group": "Pnma", "property": "relaxed structure and ground state", "method": {"name": "r²SCAN+rVV10", "program": "our DFT code", "in_general": "The crystal is relaxed with density functional theory in our DFT code, a plane-wave PAW code, using r²SCAN+rVV10, with spin. That is r²SCAN, a meta-GGA functional, with the nonlocal rVV10 term for dispersion forces. DFT starts from a learned potential's guess (PET-MAD or PET-OMat) where that lies near the starting structure, and from the starting structure too where the guess goes far. A few collinear magnetic orders are tried wherever a moment survives, and the relaxation keeps the starting symmetry unless such an order lowers it. All this is at 0 K, for perfectly ordered crystals, without zero-point energy, spin–orbit coupling or a Hubbard U.", "caveats": ["Holding 4f in the core leaves false steps in formation energy. Beyond La's own error against measurement, our sesquioxides in plain r²SCAN are bound too weakly by 0.4 eV for each Pr, 0.25 for Nd and 0.1 for Sm, and too strongly by up to 0.1 for Tb to Er and 0.2 for Tm.", "The steps are smaller in alloys. The energy above competing phases mostly cancels these steps. A frozen 4f shell overstates the lanthanides' contraction. In our r²SCAN tests against measured cells, insulators' volumes were typically 2% too large with Pr or Nd and 1 to 2% too small with Dy to Tm, against 0.5% too large with Y, La or Lu.", "Our PAW files hold the 4f electrons of Tm in the core, as those of a trivalent ion, so its 4f moments and levels are left out unless a method treats that shell by name."]}, "notes": ["Tm is calculated as trivalent, with its 4f electrons held in the core, so their moment and levels are left out. Its PAW file is pslibrary's, regenerated by Quantum ESPRESSO 7.5's atomic code with an added f projector that was set by agreement with VASP.", "Holding 4f in the core leaves false steps in formation energy. Beyond La's own error against measurement, our sesquioxides in plain r²SCAN are bound too weakly by 0.4 eV for each Pr, 0.25 for Nd and 0.1 for Sm, and too strongly by up to 0.1 for Tb to Er and 0.2 for Tm. Gd's and Lu's, with 4f in the valence, are 0.15 and 0.2 too weak on that scale. The steps are smaller in alloys. The energy above competing phases mostly cancels these steps. A frozen 4f shell overstates the lanthanides' contraction. In our r²SCAN tests against measured cells, insulators' volumes were typically 2% too large with Pr or Nd and 1 to 2% too small with Dy to Tm, against 0.5% too large with Y, La or Lu."], "structure": {"cell": {"a": 12.126, "b": 5.622, "c": 6.935}, "sites": [["Ba", "4c", 0.1004, 0.25, 0.078], ["Tm", "4c", 0.2078, 0.25, 0.6219], ["Tm", "4c", 0.4256, 0.25, 0.9015], ["Zn", "4c", 0.3487, 0.25, 0.309], ["O", "4c", 0.3979, 0.25, 0.579], ["O", "8d", 0.0654, 0.5006, 0.665], ["O", "8d", 0.2245, 0.5005, 0.3623]], "relaxed_in": "r²SCAN+rVV10", "starting_structure": "a measured one from the Crystallography Open Database", "before_relaxation": {"space_group": "Pnma", "cell": {"a": 12.254, "b": 5.678, "c": 7.019}, "sites": [["Ba", "4c", 0.1001, 0.25, 0.0765], ["Tm", "4c", 0.2065, 0.25, 0.6208], ["Tm", "4c", 0.4278, 0.25, 0.8963], ["Zn", "4c", 0.3445, 0.25, 0.3092], ["O", "4c", 0.4029, 0.25, 0.61], ["O", "8d", 0.0769, 0.526, 0.672], ["O", "8d", 0.231, 0.501, 0.367]]}}, "values": {"volume_Å3_per_atom": 13.13, "density_g_per_cm3": 8.72, "band_gap_eV": 3.64, "least_direct_gap_eV": 3.64, "magnetic_order_without_4f_moments": "none"}, "measured": ["Measured at an unlisted temperature: a = 12.254 Å, b = 5.678 Å and c = 7.019 Å (Kaduk et al., Journal of Research of the National Institute of Standards and Technology, 1999; COD 1521353). The relaxed volume is 3.2% smaller. In the measured cell, the relaxed fractional coordinates put every atom within 0.23 Å of its measured place."], "notes_on_the_results": {"notes": ["Relaxed BaTm₂ZnO₅: space group Pnma, 36 atoms in the primitive cell, 13.13 Å³ per atom, 8.72 g/cm³", "Neighbours: Ba has 11 O at 2.69 to 3.22 Å and 1 Zn at 3.15 Å. Tm1 and Tm2 have 7 O at 2.25 to 2.33 Å and 1 Zn at 2.76 to 2.98 Å. Zn has 5 O (1 at 1.96, 2 at 2.01 and 2 at 2.09 Å) and 2 Tm at 2.76 and 2.98 Å [ZnO₅ square pyramid]. O1 has 1 Zn at 1.96 Å, 2 Tm at 2.26 and 2.32 Å and 3 Ba (1 at 2.69 and 2 at 2.81 Å). O2 and O3 have 1 Zn at 2.01 to 2.09 Å, 3 Tm at 2.25 to 2.33 Å and 2 Ba at 2.85 to 3.22 Å. The shortest Tm–Tm distance is 3.28 Å, Ba–Tm 3.42 Å and Ba–Ba 3.87 Å.", "DFT ends in this structure both from the starting structure and from a learned potential's guess.", "Formation energy: −3.315 eV per atom, from bcc Ba (space group Im-3m), hcp Tm (space group P6_3/mmc), hcp Zn (space group P6_3/mmc) and O₂ molecules.", "Magnetism: no moments survive from a start with parallel spins. Tm's 4f moment is left out, since its 4f electrons are held in the core.", "Band gap (r²SCAN+rVV10): 3.64 eV, direct, at Γ."]}, "run_times": {"this_calculation": ["The learned potential PET-OMat, first guess at the structure, which DFT may not use (36 atoms): 8 s on 4 vCPUs (Intel Xeon).", "Our DFT code, r²SCAN+rVV10 single point, 3 runs (36 atoms): from 20 s to 22 s (both of those: 24 k-points, spin-polarised) on 16 vCPUs (Intel Xeon), summing to 62 s.", "Our DFT code, r²SCAN+rVV10 relaxation, 2 runs (36 atoms, 6 steps): 30 s (24 k-points) and 31 s (18 k-points) on 16 vCPUs (Intel Xeon).", "Our DFT code, r²SCAN+rVV10 single point with band energies, 2 runs (36 atoms, 24 k-points): 22 s (bands at 4 k-points) and 28 s (bands at 60 k-points) on 16 vCPUs (Intel Xeon).", "Together these used 47 vCPU-minutes."]}}